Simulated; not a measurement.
{"formula": "PbMoO4", "space_group": "I4_1/a", "property": "the elastic constants, and the bulk, shear and Young's moduli", "method": {"name": "small strains, starting from the crystal as relaxed in optB88-vdW", "program": "VASP 6.6.1", "run_in": "optB88-vdW", "as_run": ["VASP strained the relaxed crystal, in optB88-vdW."], "in_general": "The cell is strained slightly along each independent direction, its atoms are relaxed, and the elastic constants are read from the stresses, in the ground state's own method and magnetic order. The moduli are Hill's means for a dense polycrystal at 0 K. They say how a perfect crystal gives at first, and nothing of when it yields or breaks. Our DFT code, VASP or ABINIT gives the forces and stresses, and our own scripts fit the constants to them. Outside our DFT code they also relax the atoms, and they correct VASP's stress for its cutoff."}, "notes": ["VASP strained the relaxed crystal, in optB88-vdW."], "values": {"bulk_modulus_in_GPa": 73, "shear_modulus_in_GPa": 27, "Young's_modulus_in_GPa": 71}, "structure": {"origin_choice": 2, "cell": {"a": 5.474, "c": 12.16}, "sites": [["Pb", "4a", 0, 0.25, 0.125], ["Mo", "4b", 0, 0.25, 0.625], ["O", "16f", 0.139, 0.0155, 0.7063]], "relaxed_in": "optB88-vdW", "starting_structure": "a measured one from the Crystallography Open Database"}, "notes_on_the_results": {"notes": ["Elastic constants in GPa (atoms relaxed under strains of about 1%, x along a and y in the plane of a and b): C₁₁ = 111, C₁₂ = 67.2, C₁₃ = 52.7, C₃₃ = 94.7, C₄₄ = 26.8, C₆₆ = 40.1, C₁₆ = −12.2.", "A polycrystal, by Hill's mean: bulk modulus 72.8 GPa, shear modulus 26.7 GPa, Young's modulus 71.4 GPa, Poisson's ratio 0.34."]}, "run_times": {"this_calculation": ["The learned potential PET-OMat, finite-difference Hessian to precondition DFT's relaxation, 5 runs (12 atoms): 8 to 10 s each on 4 vCPUs (AMD EPYC), summing to 46 s.", "VASP, optB88-vdW relaxation in a fixed cell for the elastic constants, 5 runs (12 atoms, 128 k-points): from 1.9 min (1 step) to 13 min (5 steps) on 16 vCPUs, summing to 42 min.", "Together these used 11 vCPU-hours."]}}